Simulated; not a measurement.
{"formula": "Mn2RhO6", "space_group": "P-31m", "property": "orbital make-up of the electronic states", "method": {"name": "r²SCAN+U+rVV10 (U = 1.7 eV on Mn), with Löwdin's projections of the states", "program": "our DFT code", "known_error": "In our tests on eleven compounds of Cr to Ni, VASP's U, which acts on other orbitals than our DFT code's, gave the d states 1 to 9 points more of the valence edge, in one made the lowest empty state another band's, and moved the d states' centre up by up to 0.4 eV and the anion's p down by up to 0.6 in the five where those were compared, while another choice of orbitals often changes a share by 10 to 60% of itself."}, "notes": ["Our DFT code projects the states on free atoms' orbitals, made orthogonal by Löwdin's method, and our own script averages over energy, so counts and shares are approximate.", "A shell's centre is the mean energy of the middle 80% of its filled states, over all its element's atoms, and its marks are the means around their 10% and 90% points. Its count includes its share of the bonds, so a formally empty shell has one too.", "What a shell has below the lowest energy that is counted, as in the 2s bands of N, O and F, is left out, so its count can be short.", "Energies are from the valence-band top, and states are counted down to −12 eV. A shell may have gaps between its marks, so its centre is a mean and needn't be a level. Weight in a distant band can pull a mark far out, and the centre too.", "The U lowers the filled states of the shell that it acts on and raises the empty ones, so these figures depend on its size.", "The shares of the highest filled and the lowest empty state are means over any states that are degenerate with them. Those within 0.3 eV can differ, since a flatter band nearby can outweigh that state.", "The rest of the states lies in shells that aren't named, such as most elements' outer s, or in no orbital, as between the atoms. Most metals' empty p shells aren't projected on, so their neighbours' counts and shares take in part of that weight.", "The remaining notes are on the crystal's structure and ground state.", "r²SCAN+U+rVV10 can choose the wrong magnetic order, or give one to a crystal that really has none."], "caution": "The crystal's structure or ground state is in some doubt; see the notes after the results.", "values": {"filled_shells": {"Mn 3d": {"electrons_per_atom": 4.8, "centre_eV": -4.6, "lower_mark_eV": -6.8, "upper_mark_eV": -2.1}, "Rh 4d": {"electrons_per_atom": 6.9, "centre_eV": -3.35, "lower_mark_eV": -6.5, "upper_mark_eV": -0.5}, "O 2p": {"electrons_per_atom": 4.8, "centre_eV": -3.75, "lower_mark_eV": -6.3, "upper_mark_eV": -1.3}}, "shares_within_0.3_eV_of_the_valence_band_top_percent": {"O 2p": 49, "Rh 4d": 43, "Mn 3d": 5, "the rest": 2}, "shares_within_0.3_eV_of_the_conduction_band_bottom_percent": {"Rh 4d": 53, "O 2p": 31, "Mn 3d": 12, "the rest": 3}, "shares_of_the_highest_filled_state_percent": {"O 2p": 58, "Rh 4d": 36, "Mn 3d": 4, "the rest": 2}, "shares_of_the_lowest_empty_state_percent": {"Rh 4d": 51, "O 2p": 23, "Mn 3d": 22, "the rest": 4}, "other_spins_edge_below_the_valence_band_top_eV": 0.31, "other_spins_edge_above_the_conduction_band_bottom_eV": 2.08, "top_and_bottom_have_opposite_spins": false}, "structure": {"cell": {"a": 5.052, "c": 4.369}, "sites": [["Mn", "2c", "1/3", "2/3", 0], ["Rh", "1a", 0, 0, 0], ["O", "6k", 0.3449, 0, 0.2191]], "relaxed_in": "r²SCAN+U+rVV10 (U = 1.7 eV on Mn)", "starting_structure": "a calculated one from the Alexandria database"}, "ground_state": {"method": "r²SCAN+U+rVV10", "program": "our DFT code", "energy_above_hull_meV_per_atom": 161, "magnetic_order": "ferrimagnetic"}, "notes_on_the_results": {"notes": ["The remaining notes are on the crystal's structure and ground state.", "The electrons with a U may settle in several states, and this is the lowest that a search found in this cell.", "The crystal has moments on Rh, which has no U, and in our tests on such compounds so narrow a gap in r²SCAN+U+rVV10 was typically a seventh of HSE06's.", "The ground state leaves out spin–orbit coupling, which is strong on Rh, and can change or remove the moments, and with them the order and any gap."]}, "run_times": {"this_property": ["Our DFT code, r²SCAN+U+rVV10 single point with density of states (9 atoms, 7×7×7 k-mesh, 13×13×13 k-mesh for the density of states, spin-polarised): 25 s on 16 vCPUs (AMD EPYC)."]}}